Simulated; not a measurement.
{"formula": "Cu2O", "space_group": "Pn-3m", "property": "Raman spectrum", "method": {"name": "harmonic modes at Γ, from force constants, Born charges and Raman tensors by perturbation theory in r²SCAN, with Placzek's formula for a powder's areas at 532 nm and 300 K, off resonance", "program": "The DFT code, with our own scripts for the modes, their symmetries and their areas", "known_error": "In our tests on 40 insulators, half of 110 measured Raman lines were met within 1.4%, and nine in ten within 7%; the line of largest area was the one that is measured strongest in 8 of 10 crystals (whose spectra we took from memory), and no efficiency was set against a measured one."}, "notes": ["The remaining notes are on the crystal's structure and ground state.", "r²SCAN binds monovalent Cu in oxides too weakly against divalent Cu and the metal, by about 0.1 eV for each Cu atom in our test against measurement. So it makes Cu₂O unstable against CuO and Cu, though the real one is stable.", "r²SCAN puts Cu's and Ag's filled d levels too high, so such a compound's gap is typically 0.8 to 1.5 eV too narrow, and can close."], "caution": "Some of these results are doubtful; see the notes after them.", "structure": {"origin_choice": 2, "cell": {"a": 4.246}, "sites": [["Cu", "4b", 0, 0, 0], ["O", "2a", 0.25, 0.25, 0.25]], "relaxed_in": "r²SCAN", "starting_structure": "a measured one from the Crystallography Open Database"}, "values": {"lines_allowed_by_symmetry": 1, "strongest_line_cm-1": 526, "strongest_line_percent_of_area": 100, "strongest_line_efficiency_1e-9_per_cm_per_sr": 15, "total_efficiency_1e-9_per_cm_per_sr": 15, "lines": [{"frequency_cm-1": 526, "symmetry": "T2g", "area_percent_of_strongest": 100, "kinetic_energy_and_motion": "O 100%; stretches Cu–O"}], "optical_modes_by_where_symmetry_allows_them": {"Raman": "T2g", "infrared": "2T1u", "neither Raman nor infrared": "A2u + Eu + T2u"}, "mean_electronic_permittivity": 8.31}, "measured": ["The measured highest infrared-active phonon that isn't an LO mode is about 605 cm⁻¹, by infrared reflectance, on a single crystal (Burlakov et al., arXiv:cond-mat/9812122, 1998).", "A measured frequency includes anharmonicity, which a harmonic one leaves out, and a mode that the measurement doesn't see can lie higher.", "Measured: electronic permittivity 6.46."], "ground_state": {"method": "r²SCAN", "program": "dft", "energy_above_hull_meV_per_atom": 27, "magnetic_order": "none"}, "notes_on_the_results": {"notes": ["With a least direct gap of only 0.79 eV in r²SCAN, the Raman strengths are rough, and in our test a gap of 1.2 eV gave ZnO the wrong strongest line. They grow fast as a gap narrows, so any error in the gap shows in them, and a laser of 2.33 eV that is near the real gap, or above it, gives other strengths, by resonance.", "A separate calculation of its harmonic spectrum, by frozen waves, found no imaginary mode at its own wavevectors."]}, "run_times": {"this_property": ["r²SCAN DFPT Γ-point phonons, permittivity and Born charges with their ground state (6 atoms, 500 k-points, 1,152-point k-mesh for the field's response in a reduced basis): 79 s on 16 vCPUs (AMD EPYC).", "r²SCAN DFPT Raman tensors and χ⁽²⁾ with their ground state (6 atoms, 6×6×6 k-mesh, 10×10×10 k-mesh for the field's response in a reduced basis): 2.1 min on 16 vCPUs (AMD EPYC).", "Together these used 55 vCPU-minutes."]}}